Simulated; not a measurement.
{"formula": "Sc7NBr12", "space_group": "R-3", "property": "magnetic ground state among collinear orders", "method": {"name": "r²SCAN+rVV10", "program": "dft", "known_error": "On oxides and halides that come out as metals without a U in our tests, it told rightly whether a magnet has a net moment or is an antiferromagnet in 25 of 44, and gave moments to 32 of 38 that have no magnetic order. Its competing phases and elements may have used any of our builds. Put on one zero, their energies agreed within 0.13 meV per atom in nine of ten, but about one magnetic run in fifty ended in another state."}, "notes": ["The moments are spins alone, and a site's is that within a sphere whose radius is about 0.4 of its atom's shortest bond.", "A label such as Sc1 counts that element's sites, in the structure's order.", "The polarisation is averaged over about 0.1 eV.", "Without a U, r²SCAN+rVV10 can turn an insulating oxide or halide with moments into a metal.", "r²SCAN+rVV10 can give a metal moments that are too large, or that the real one lacks, and can choose the wrong order."], "caution": "Some of these results are doubtful; see the notes after them.", "values": {"magnetic_order": "ferrimagnetic", "kind_of_order_is_decided_in_this_method": false, "net_moment_μB_per_formula_unit": 0.0, "site_moments_μB": {"Sc1": 0.31, "Sc2": -0.04}, "spin_polarisation_at_fermi_level_percent": 79, "whole_band_gap_of_the_insulating_spin_eV": 0.31, "list_of_orders": [{"order": "parallel spins on Sc1", "energy_meV_per_magnetic_atom": 0}, {"order": "spins opposed in 2/3 of the Sc1–Sc1 pairs at 8.41 Å", "energy_meV_per_magnetic_atom": 1.8}, {"order": "no moments", "energy_meV_per_magnetic_atom": 24}]}, "structure": {"cell": {"a": 13.574, "c": 9.137}, "sites": [["Sc", "3a", 0, 0, 0], ["Sc", "18f", 0.043, 0.1524, 0.3623], ["N", "3b", 0, 0, 0.5], ["Br", "18f", 0.0239, 0.5872, 0.165], ["Br", "18f", 0.0521, 0.1821, 0.8317]], "relaxed_in": "r²SCAN+rVV10", "starting_structure": "a calculated one from the Alexandria database"}, "ground_state": {"method": "r²SCAN+rVV10", "program": "dft", "energy_above_hull_meV_per_atom": 0}, "notes_on_the_results": {"notes": ["By their coarse meshes of k-points, the list's energies can be several meV off.", "The magnetic order is undecided, since the lowest states are too close to rank with confidence. The values are for one of them. The sites' moments are cancelled by an opposed spin that is spread over the other atoms and between them.", "This is the lowest state found from seven collinear starts. The list's distances and energies, per magnetic atom, are from rougher runs with fewer k-points, on the structure relaxed from parallel spins. With the full k-points, and relaxed only where that promised a gain, the best other state whose large spins aren't parallel lies 1.8 meV per magnetic atom higher. The atoms that count as magnetic here are 1/7 of the Sc.", "It is a half-metal, with its gap in the spin of the negative moments. The polarisation's average reaches an edge of that gap, so the polarisation isn't a half-metal's 100% in the other spin, and the crystal may only be near one."]}}